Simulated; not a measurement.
{"formula": "Cu4Au3Al4", "space_group": "I4/mmm", "property": "relaxed structure and formation energy", "method": {"name": "r²SCAN", "program": "our DFT code", "known_error": "On alloys and other crystals with few anions or none in our tests, it missed measured formation enthalpies by 0.05 eV per atom and volumes by 1.5% on average. Its competing phases and elements may have used any of our builds. Put on one zero, their energies agreed within 0.13 meV per atom in nine of ten, but about one magnetic run in fifty ended in another state."}, "notes": ["A learned potential took the relaxation's first steps, and DFT finished it. No distortion of lower symmetry was looked for, except any that an order of spins or orbitals brings, so the crystal may be unstable against one.", "The values with spin–orbit coupling rest on a further run, with no atom moved. All the others leave it out. In our tests on six compounds, our DFT code and VASP differed by 0.01 eV per atom on average in the coupling's effect on the formation energy.", "The hull is built from a list of measured and predicted phases of these elements, in the same method. Most of those were relaxed by a learned potential and then loosely by DFT, which in a few left the potential's cell as it was.", "In our tests the cohesive energies of 22 transition metals missed by 0.4 eV per atom on average, and a compound carries its elements' errors in proportion.", "The states at the Fermi level are averaged over about 0.1 eV.", "A label such as Cu1 counts that element's sites, in the structure's order.", "The formation energy is relative to fcc Cu, fcc Au and fcc Al.", "Our list of phases has no other structure of this formula, so none was compared."], "values": {"formation_energy_eV_per_atom": -0.265, "energy_above_hull_meV_per_atom": 44, "cohesive_energy_eV_per_atom": 3.92, "band_gap_eV": 0.0, "states_at_fermi_level_per_eV_per_atom": 0.22, "unenhanced_sommerfeld_coefficient_mJ_per_K2_per_mol_of_atoms": 0.51, "density_g_per_cm3": 10.18, "volume_Å3_per_atom": 14.13, "magnetic_order": "none", "formation_energy_with_spin_orbit_eV_per_atom": -0.282, "band_gap_with_spin_orbit_eV": 0.0, "states_at_fermi_level_with_spin_orbit_per_eV_per_atom": 0.21, "dimensions_of_bonding": 3, "is_polar": false, "nearest_neighbours_Å": {"Cu–Al": 2.52, "Au–Al": 2.67, "Cu–Au": 2.72}, "neighbours": {"Cu1": "5 Al (4 at 2.56 and 1 at 2.90 Å) and 5 Au (4 at 2.72 and 1 at 2.73 Å)", "Cu2": "5 Al (1 at 2.52 and 4 at 2.62 Å), 4 Cu at 2.57 Å and 1 Au at 2.72 Å", "Au1": "2 Cu at 2.73 Å, 8 Al at 2.74 Å and 4 Au at 3.21 Å", "Au2": "5 Al (4 at 2.67 and 1 at 2.68 Å) and 5 Cu at 2.72 Å", "Al1": "6 Cu (1 at 2.52, 4 at 2.62 and 1 at 2.90 Å) and 4 Au at 2.67 Å", "Al2": "4 Cu at 2.56 Å, 5 Au (1 at 2.68 and 4 at 2.74 Å) and 1 Al at 3.07 Å"}, "lowest_mixture_of_other_formulas": [{"formula": "Cu2AuAl", "space_group": "Pmmn", "share_of_atoms": 0.727, "formation_energy_eV_per_atom": -0.245, "structure_is_by_analogy": true}, {"formula": "AuAl2", "space_group": "Fm-3m", "share_of_atoms": 0.273, "formation_energy_eV_per_atom": -0.483, "structure_is_from": "the Materials Project"}], "energy_above_that_mixture_meV_per_atom": 44}, "structure": {"cell": {"a": 3.211, "c": 30.159}, "sites": [["Cu", "4e", 0, 0, 0.0904], ["Cu", "4e", 0, 0, 0.27], ["Au", "2a", 0, 0, 0], ["Au", "4e", 0, 0, 0.3601], ["Al", "4e", 0, 0, 0.1866], ["Al", "4e", 0, 0, 0.449]], "relaxed_in": "r²SCAN", "before_relaxation": {"source": "a calculated one from the Alexandria database", "space_group": "I4/mmm", "cell": {"a": 3.257, "c": 30.352}, "sites": [["Cu", "4e", 0, 0, 0.0902], ["Cu", "4e", 0, 0, 0.27], ["Au", "2a", 0, 0, 0], ["Au", "4e", 0, 0, 0.36], ["Al", "4e", 0, 0, 0.1867], ["Al", "4e", 0, 0, 0.4493]]}}, "notes_on_the_results": {"notes": ["No lower state came from starting with parallel spins."]}, "run_times": {"relaxation_and_ground_state": ["The learned potential PET-MAD, first guess at the structure, which DFT may not use (11 atoms): 16 s on 4 vCPUs (AMD EPYC).", "Our DFT code, r²SCAN single point, 5 runs (11 atoms): from 9 s (256 k-points, light settings) to 21 s (675 k-points) on 4 vCPUs (AMD EPYC), summing to 75 s.", "Our DFT code, r²SCAN relaxation, 2 runs (11 atoms): 8 s (256 k-points, 5 steps) and 12 s (675 k-points, 4 steps) on 16 vCPUs (AMD EPYC).", "Our DFT code, r²SCAN single point with band energies (11 atoms, 288 k-points, bands at 151 k-points): 11 s on 16 vCPUs (AMD EPYC).", "Our DFT code, r²SCAN single point with density of states (11 atoms, 121 k-points, 968-point k-mesh for the density of states): 20 s on 4 vCPUs (AMD EPYC).", "Our DFT code, r²SCAN+SOC single point with density of states (11 atoms, 121 k-points, 968-point k-mesh for the density of states): 19 s on 16 vCPUs (AMD EPYC).", "Together these used 21 vCPU-minutes."]}}